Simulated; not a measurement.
{"formula": "CrSi2", "space_group": "P6_222", "property": "lattice thermal conductivity", "of": {"temperature_K": 600}, "method": {"name": "the phonons' Boltzmann equation with three-phonon, four-phonon and isotope scattering, and wave-like tunnelling between branches, on forces from r²SCAN", "program": "The DFT code, phono3py 4.13 and FourPhonon 1.3, with our own scripts for the force constants", "known_error": "In our test of r²SCAN near 300 K on 44 crystals that are bonded in three dimensions, it lay typically 13% above single crystals' measured values and 50% above polycrystals', and one in ten was off by a factor of 2."}, "notes": ["The conductivity is a mean over directions, for the perfect lattice as it is at 0 K, whether or not that survives to this temperature.", "The force constants were fitted to the forces in 100 randomly displaced supercells, with Born charges found by perturbation theory with r²SCAN.", "The strongest bonds set the cubic forces' share, which says little of a loosely held atom.", "The carriers' medians are weighted by the heat that each mode carries, and that of the free path needn't be the product of the other two. These medians follow whichever modes still carry the heat, so more scattering can raise them.", "Branches are counted from the lowest at each wavevector.", "The phonons' mesh has 1,089 wavevectors, and a listed mode's share of the heat is that of all its equivalent wavevectors together. The modes nearest Γ also stand for the longer waves that the mesh misses, so their shares, and those of the lowest frequencies, depend on the mesh.", "Tunnelling between branches is in the conductivity, and is left out of the shares of the heat and of the medians. Tunnelling isn't calculated again for any figure in grains, with one isotope or without four-phonon scattering.", "The grains' walls are taken to scatter every phonon.", "Wavevectors q are in the reciprocal axes of the conventional cell.", "The remaining notes are on the crystal's structure and ground state.", "A real form can lie above another if it is made at high pressure or temperature. DFT can also misrank two forms, as r²SCAN puts rutile above anatase, and hcp Co above bcc.", "r²SCAN puts the magnetic metals Cr, Fe and Co too low in energy beside many of their compounds, so one that has been made can seem unstable, most of all where that element is among its competing phases.", "In an intermetallic compound, boride, carbide or silicide of a transition metal, the gap in r²SCAN can be too wide as well as too narrow."], "caution": "The crystal's structure or ground state is in some doubt; see the notes after the results.", "values": {"conductivity_W_per_m_K": 13, "conductivity_by_axis_W_per_m_K": {"a": 12, "b": 12, "c": 17}, "isotopically_pure_conductivity_W_per_m_K": 14, "conductivity_in_100_nm_grains_W_per_m_K": 11, "lattice_thermal_diffusivity_mm2_per_s": 4.0, "isochoric_heat_capacity_MJ_per_m3_K": 3.38, "heat_carriers": {"median_free_path_nm": 15, "median_speed_km_per_s": 4.7, "median_lifetime_ps": 3.8, "percent_of_heat_capacity_that_carries_half_the_heat": 2.4}, "frequency_below_which_heat_is_carried_cm-1": {"50%": 175, "90%": 344}, "percent_of_heat_by_frequency_cm-1": {"0 to 50": 7, "50 to 100": 19, "100 to 150": 14, "150 to 200": 18, "200 to 250": 14, "250 to 300": 10, "300 to 350": 9, "350 to 400": 6, "over 400": 3}, "percent_of_heat_by_branch": {"1": 18, "2": 20, "3": 23, "4": 4, "5": 3, "6": 6, "7 to 27": 26}, "modes_that_carry_the_most_heat": [{"branch": 3, "at": "q = (1/11, 0, 1/9)", "equivalent_wavevectors": 12, "frequency_cm-1": 92, "speed_km_per_s": 9.0, "lifetime_ps": 10, "percent_of_heat": 4.4}, {"branch": 3, "at": "q = (1/11, 0, 0)", "equivalent_wavevectors": 6, "frequency_cm-1": 75, "speed_km_per_s": 9.1, "lifetime_ps": 11, "percent_of_heat": 2.9}, {"branch": 1, "at": "q = (1/11, 0, 0)", "equivalent_wavevectors": 6, "frequency_cm-1": 46, "speed_km_per_s": 5.6, "lifetime_ps": 26, "percent_of_heat": 2.8}, {"branch": 2, "at": "q = (1/11, 0, 1/9)", "equivalent_wavevectors": 12, "frequency_cm-1": 58, "speed_km_per_s": 5.8, "lifetime_ps": 11, "percent_of_heat": 2.0}, {"branch": 2, "at": "q = (1/11, 0, 0)", "equivalent_wavevectors": 6, "frequency_cm-1": 48, "speed_km_per_s": 5.9, "lifetime_ps": 15, "percent_of_heat": 1.8}, {"branch": 3, "at": "q = (1/11, 0, 2/9)", "equivalent_wavevectors": 12, "frequency_cm-1": 130, "speed_km_per_s": 8.6, "lifetime_ps": 5.6, "percent_of_heat": 1.7}, {"branch": 3, "at": "q = (1/11, 1/11, 2/9)", "equivalent_wavevectors": 12, "frequency_cm-1": 162, "speed_km_per_s": 8.0, "lifetime_ps": 5.7, "percent_of_heat": 1.4}, {"branch": 1, "at": "q = (0, 0, 1/9)", "equivalent_wavevectors": 2, "frequency_cm-1": 33, "speed_km_per_s": 5.6, "lifetime_ps": 56, "percent_of_heat": 1.4}], "heat_capacity_weighted_anharmonic_linewidth_percent_of_frequency": 0.77, "cubic_forces_at_classical_thermal_displacements_percent_of_harmonic": 15, "four_phonon_percent_of_heat_carrying_phonons_scattering": 10, "tunnelling_percent_of_conductivity": 4}, "structure": {"cell": {"a": 4.365, "c": 6.314}, "sites": [["Cr", "3c", 0.5, 0, 0], ["Si", "6i", 0.1661, 0.3322, 0]], "relaxed_in": "r²SCAN", "starting_structure": "a measured one from the Crystallography Open Database"}, "measured": ["The measured thermal conductivity of the lattice is 11.7 W/(m K), at 94% of full density, at 300 K, from the total less carriers' part, on a sintered polycrystal (Nakasawa, thesis, 2019).", "The measured thermal conductivity of the lattice is 14.5 W/(m K), along c, at 300 K, on a single crystal (quoted by Nakasawa, thesis, 2019).", "The measured thermal conductivity of the lattice is 10.5 W/(m K), in the basal plane, at 300 K, on a single crystal (quoted by Nakasawa, thesis, 2019).", "Defects scatter too, so a real sample's value tends to lie below a perfect crystal's."], "ground_state": {"method": "r²SCAN", "program": "dft", "energy_above_hull_meV_per_atom": 21, "magnetic_order": "none"}, "notes_on_the_results": {"notes": ["The conductivity would be 14% higher without four-phonon scattering, and 2% lower in the relaxation-time approximation.", "Our own correction for the longest sound waves, which phono3py's mesh samples poorly, gives 8% of the conductivity.", "A separate calculation of its harmonic spectrum, by frozen waves, found no imaginary mode at its own wavevectors.", "The remaining notes are on the crystal's structure and ground state.", "The crystal lies 21 meV per atom above another structure of this formula, one from the Materials Project in space group I4/mmm."]}, "run_times": {"this_property": ["Drawing of randomly displaced supercells: 2 s on 4 vCPUs (AMD EPYC).", "r²SCAN single point, 62 runs: from 11 s (36 atoms, 24 k-points) to 45 s (45 atoms, 12 k-points) on 16 vCPUs, summing to 21 min.", "r²SCAN single point, 42 runs: from 16 s (27 atoms, 24 k-points) to 40 s (36 atoms, 18 k-points) on 4 vCPUs (AMD EPYC), summing to 20 min.", "r²SCAN DFPT permittivity and Born charges with their ground state (9 atoms, 486 k-points, 600-point k-mesh for the field's response in a reduced basis): 81 s on 16 vCPUs (AMD EPYC).", "phono3py and FourPhonon, phonon Boltzmann transport with three-phonon scattering and randomly sampled four-phonon processes, after a fit of force constants to given forces (9 atoms, 1,089 three-phonon q-points): 1.9 min on 16 vCPUs (Intel Xeon).", "Together these used 7.8 vCPU-hours."]}}